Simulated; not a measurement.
{"formula": "BaCu2GeS4", "space_group": "P3_121", "property": "an insulator's optical gap, which is its quasiparticle gap less the exciton's binding", "method": {"name": "G₀W₀ with the Wannier–Mott model, starting from the crystal as relaxed in r²SCAN", "program": "dft", "as_run": ["Optical gap by G₀W₀, with the Wannier–Mott model in place of the Bethe–Salpeter equation, in the DFT code, from r²SCAN's states on its structure from r²SCAN. Spin–orbit coupling, phonons and the ions' screening are left out."], "by_quantity": ["optical gap: G₀W₀ and the Wannier–Mott model, for the lowest exciton, which may be dark or indirect; with the binding by the Wannier–Mott model"], "in_general": "The lowest singlet exciton's binding energy is taken off G₀W₀'s gap from r²SCAN. Spin–orbit coupling, phonons and the ions' screening are left out. The result missed 45 measured optical gaps above 3 eV by 0.4 eV on average, against HSE06's 0.8. It averaged 0.3 eV too low above 5 eV. Those tests extrapolated the basis, where this calculation takes the DFT code's correction for it, and their errors needn't hold where compact d or f levels form a band edge. The DFT code calculates the quasiparticle levels and solves the equation. Our own scripts extrapolate both in k-points, apply the DFT code's correction for the incomplete basis, subtract the binding from the gap, and use the Wannier–Mott formula for an exciton that is too wide.", "caveats": ["No parameter was fitted to measurement, but r²SCAN is G₀W₀'s usual start here because it came nearest to measured gaps in tests, which may have included this crystal."]}, "notes": ["Optical gap by G₀W₀, with the Wannier–Mott model in place of the Bethe–Salpeter equation, in the DFT code, from r²SCAN's states on its structure from r²SCAN. Spin–orbit coupling, phonons and the ions' screening are left out."], "caution": "Some of these results are doubtful; see the notes after them.", "values": {"optical_gap_by_G₀W₀_and_the_Wannier–Mott_model_in_eV": "2.37 (with the binding by the Wannier–Mott model)", "energy_of_the_lowest_direct_exciton_by_G₀W₀_and_the_Wannier–Mott_model_in_eV": 2.37, "excess_of_the_least_direct_gap_over_the_band_gap_by_G₀W₀_before_the_exciton_in_eV": 0, "binding_energy_of_the_exciton_that_the_optical_gap_counts_in_eV": "0.04 (by the Wannier–Mott model)", "band_gap_by_G₀W₀_before_the_exciton_in_eV": 2.41, "is_found_to_have_a_dark_or_weak_lowest_exciton_with_no_bright_line_within_0.4_eV_(counted_as_no_if_its_brightness_isn't_calculated)": false}, "structure": {"cell": {"a": 6.229, "c": 15.446}, "sites": [["Ba", "3a", 0.4318, 0, "1/3"], ["Cu", "6c", 0.0684, 0.4218, 0.4221], ["Ge", "3b", 0.2886, 0, "5/6"], ["S", "6c", 0.0461, 0.5306, 0.0528], ["S", "6c", 0.0944, 0.7632, 0.498]], "relaxed_in": "r²SCAN", "starting_structure": "a measured one from the Crystallography Open Database"}, "notes_on_the_results": {"notes": ["Band gap by G₀W₀: 2.41 eV, direct, at Γ.", "The bands' curvature at r²SCAN's least direct gap suggests an exciton with a radius of 25 Å, too wide for the equation's k-meshes, so the equation wasn't tried. The Wannier–Mott model stands in, with r²SCAN's masses and an electronic permittivity of 7.04 by perturbation theory. It gives a binding energy of 0.04 eV. The exciton's brightness isn't calculated.", "Optical gap: 2.37 eV, with a numerical error of about 0.25 eV. That error's share from the basis isn't measured for this crystal, but is taken as 40% of G₀W₀'s correction for it, and at least 0.25 eV.", "The compact d levels of Cu converge very slowly with the basis in GW, so where they form a band edge, the gap rests on the DFT code's correction for that basis, and may be off by a few tenths of an eV."], "on_the_method": {"caveats": ["The bands' curvature at r²SCAN's least direct gap suggests an exciton with a radius of 25 Å, too wide for the equation's k-meshes, so the equation wasn't tried. The Wannier–Mott model stands in, with r²SCAN's masses and an electronic permittivity of 7.04 by perturbation theory. It gives a binding energy of 0.04 eV.", "The compact d levels of Cu converge very slowly with the basis in GW, so where they form a band edge, the gap rests on the DFT code's correction for that basis, and may be off by a few tenths of an eV.", "It was published in P3₁, but has P3₁21 within 0.1 Å."], "uncertainty_of_the_calculation": {"optical gap": "0.25 eV"}}}, "run_times": {"this_calculation": ["G₀W₀@r²SCAN quasiparticle energies with their ground state (24 atoms, 4 k-points, 1,308 bands, 100 eV screening cutoff): 62 s on 4 vCPUs (AMD EPYC).", "G₀W₀@r²SCAN quasiparticle energies with their ground state (24 atoms, 9 k-points, 1,308 bands, 100 eV screening cutoff): 48 s on 16 vCPUs (AMD EPYC).", "G₀W₀@r²SCAN quasiparticle energies without the basis correction, with their ground state (24 atoms, 9 k-points, 1,308 bands, 100 eV screening cutoff): 2.6 min on 4 vCPUs (Intel Xeon).", "G₀W₀@r²SCAN quasiparticle energies with the basis correction, with their ground state (24 atoms, 9 k-points, 780 bands, 101 eV screening cutoff): 2.5 min on 4 vCPUs (Intel Xeon).", "r²SCAN single point with band energies (24 atoms, 36 k-points, bands at 2 k-points): 28 s on 4 vCPUs (AMD EPYC).", "r²SCAN single point with band energies (24 atoms, 72 k-points, bands at 53 k-points): 24 s on 16 vCPUs (AMD EPYC).", "r²SCAN DFPT permittivity and Born charges with their ground state (24 atoms, 144 k-points, 432-point k-mesh for the field's response in a reduced basis): 15 min on 32 vCPUs (AMD EPYC).", "Together these used 8.9 vCPU-hours."]}}